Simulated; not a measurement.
{"formula": "KCu2Sc3Se6", "space_group": "C2/m", "property": "band gap", "method": {"name": "HSE06, without phonons or spin–orbit coupling, but for the values that name the coupling", "program": "dft", "known_error": "In our tests on 80 compounds of Cu or Ag, HSE06 missed the measured gap by 0.35 eV on average, and was usually too narrow."}, "notes": ["Coordinates of k are in the reciprocal axes of the conventional cell."], "structure": {"cell": {"a": 16.455, "b": 3.884, "c": 9.844, "beta": 114.31}, "sites": [["K", "2a", 0, 0, 0], ["Cu", "4i", 0.2816, 0, 0.0843], ["Sc", "2c", 0, 0, 0.5], ["Sc", "4i", 0.2827, 0, 0.3617], ["Se", "4i", 0.1427, 0, 0.4339], ["Se", "4i", 0.3014, 0, 0.8546], ["Se", "4i", 0.4262, 0, 0.2954]], "relaxed_in": "r²SCAN", "starting_structure": "a calculated one from the Open Quantum Materials Database"}, "values": {"band_gap_eV": 1.51, "gap_type": "indirect", "valence_top_at": "Γ", "conduction_bottom_at": "zone-boundary point k = (0.5, 0.5, 0)", "least_direct_gap_eV": 1.83, "least_direct_gap_at": "zone-boundary point k = (1, 0, 0)", "band_gap_with_spin_orbit_eV": 1.48}, "ground_state": {"method": "r²SCAN", "program": "dft", "energy_above_hull_meV_per_atom": 13, "band_gap_eV": 0.89, "magnetic_order": "none"}, "notes_on_the_results": {"notes": ["The gap with spin–orbit coupling is HSE06's, less the 0.03 eV that the coupling takes from the gap in r²SCAN on this structure."]}, "run_times": {"this_property": ["HSE06 single point with band energies (12 atoms, 60 k-points, bands at 3 k-points): 49 s on 16 vCPUs (Intel Xeon).", "r²SCAN+SOC single point with band energies (12 atoms, 60 k-points, with a search for the band edges over many further k-points): 20 s on 16 vCPUs (Intel Xeon).", "Together these used 18 vCPU-minutes.", "Of these, the runs added for a study of the band edges with spin–orbit coupling (methods run: r²SCAN+SOC) used 5.3 vCPU-minutes.", "A calculation may also rest on runs that weren't added for it."]}}